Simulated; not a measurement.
{"formula": "Mn2O3", "space_group": "R-3", "property": "Bader charges", "method": {"name": "r²SCAN+U (U = 1.7 eV on Mn), with Bader's analysis of the density", "program": "our DFT code", "known_error": "In our tests on over 100 crystals, our DFT code's and VASP's mean charges of an element differed by 0.01 e in the median, and by about 0.3 e at most, in perchlorates, where our DFT code's match a calculation with all the electrons."}, "notes": ["Sites are numbered by element in the order of the structure's list, and are given only where an element's atoms differ by 0.05 e or more.", "A Bader charge is not an oxidation state: in a salt it's usually smaller, and in an alloy it also counts how the atoms share the space.", "Our own script averages the atoms' charges, and gives any maximum of the density on a bond between two like atoms of a non-metal or metalloid to those atoms.", "The remaining notes are on the crystal's structure and ground state.", "A real form can lie above another if it is made at high pressure or temperature. DFT can also misrank two forms, as r²SCAN puts rutile above anatase, and hcp Co above bcc.", "In our tests on oxides of divalent Mn or Ni, the gap in r²SCAN with a U was mostly too narrow, by up to 1.8 eV.", "r²SCAN+U can choose the wrong magnetic order, or give one to a crystal that really has none."], "caution": "The crystal's structure or ground state is in some doubt; see the notes after the results.", "values": {"mean_charges_e": {"Mn": 1.82, "O": -1.21}, "charges_of_unlike_sites_e": {"Mn1": 1.56, "Mn2": 1.57, "Mn3": 2.0, "Mn4": 1.56, "Mn5": 1.98, "Mn6": 1.81, "Mn7": 1.83, "Mn8": 1.81, "Mn9": 1.85, "Mn10": 1.85}, "mean_basin_volumes_Å3": {"Mn": 8.2, "O": 11.2}}, "structure": {"cell": {"a": 10.358, "c": 25.872}, "sites": [["Mn", "3a", 0, 0, 0], ["Mn", "3b", 0, 0, 0.5], ["Mn", "6c", 0, 0, 0.1125], ["Mn", "6c", 0, 0, 0.2659], ["Mn", "6c", 0, 0, 0.3847], ["Mn", "9d", 0.5, 0, 0.5], ["Mn", "9e", 0.5, 0, 0], ["Mn", "18f", 0.0013, 0.4986, 0.7516], ["Mn", "18f", 0.0108, 0.5044, 0.3735], ["Mn", "18f", 0.0186, 0.5063, 0.8727], ["O", "18f", 0.0087, 0.1512, 0.4302], ["O", "18f", 0.0124, 0.1546, 0.6601], ["O", "18f", 0.0125, 0.1648, 0.1487], ["O", "18f", 0.0084, 0.1519, 0.9336], ["O", "18f", 0.0372, 0.4054, 0.6938], ["O", "18f", 0.0369, 0.2942, 0.5241], ["O", "18f", 0.0413, 0.228, 0.7746], ["O", "18f", 0.044, 0.252, 0.2734]], "relaxed_in": "r²SCAN+U (U = 1.7 eV on Mn)", "starting_structure": "a measured one from the Crystallography Open Database"}, "ground_state": {"method": "r²SCAN+U", "program": "our DFT code", "energy_above_hull_meV_per_atom": 64, "magnetic_order": "ferrimagnetic"}, "notes_on_the_results": {"notes": ["The remaining notes are on the crystal's structure and ground state.", "The crystal lies 64 meV per atom above another structure of this formula, a measured one (COD 9007520) in space group Pbca."]}, "run_times": {"this_property": ["Our DFT code, r²SCAN+U single point with Bader charges (80 atoms, 4×4×4 k-mesh, spin-polarised): 4.4 min on 16 vCPUs (AMD EPYC)."]}}